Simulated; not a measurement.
{"formula": "BaTi2As2O", "space_group": "P4/mmm", "property": "magnetic moments under pressure", "method": {"name": "r²SCAN, from cells of slightly less and more volume with the shape and atoms relaxed, at 0 K", "program": "dft", "known_error": "In our tests of r²SCAN on three strongly magnetic metals, the net moment's fall with pressure was within 12% of the measured one in two of them, but three times too small in YFe₂, and in 29 crystals whose d ln m/d ln V was 1 or more, another meta-GGA found no magnetic order in half, and typically differed by a factor of two in the rest."}, "caution": "The crystal's structure or ground state is in some doubt; see the notes after the results.", "values": {"log_moment_slope_with_log_volume": 2.19, "hydrostatic_bulk_modulus_GPa": 74.2}, "structure": {"cell": {"a": 4.044, "c": 7.401}, "sites": [["Ba", "1a", 0, 0, 0], ["Ti", "2e", 0, 0.5, 0.5], ["As", "2h", 0.5, 0.5, 0.2594], ["O", "1b", 0, 0, 0.5]], "relaxed_in": "r²SCAN", "starting_structure": "a calculated one from the Materials Project"}, "ground_state": {"method": "r²SCAN", "program": "dft", "energy_above_hull_meV_per_atom": 0, "magnetic_order": "antiferromagnetic"}, "notes_on_the_results": {"notes": ["With 2% less and more volume (steps of 0.02 in ln V), and the shape and atoms relaxed, in the same magnetic order, the pressure changes by +1.53 and −1.44 GPa, which is a bulk modulus of 74.2 GPa. Each 1% of volume changes a by 0.20% and c by 0.59%.", "The integral of the spin density's size, which is 0.25 μB per atom, changes by −5.30% when squeezed and by +3.46% when stretched, so d ln m/d ln V is 2.19.", "The remaining notes are on the crystal's structure and ground state.", "DFT often gives a metal weak moments that the real one lacks, so this one's may not be real.", "In its magnetic order, a distortion shifts atoms by up to 0.02 Å, which is averaged out in the structure that is given."]}, "run_times": {"this_property": ["r²SCAN relaxation in a fixed cell, 5 runs (24 atoms, 180 k-points, spin-polarised): from 59 s (3 steps) to 3.4 min (4 steps) on 16 vCPUs, summing to 13 min."]}}